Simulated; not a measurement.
{"series": "Exchange of hydroxide, oxide or water for C₂H₅NO₂, to give M(IV) with 1 × acetohydroxamate, at a net charge of −2", "what_changes": "the element M", "about": "These values are gathered from the members' own records, and the series may have further members that aren't given here. A pair of members is compared in the methods that have both. The methods disagree on it if two put it in opposite orders, each by more than any stated margin, and it's otherwise too close to tell if one is within that margin. Signs are counted likewise. A percentage is null where the mean size is within the margin. Agreement between methods doesn't show that they're right.", "quantities": [{"quantity": "log₁₀ K of exchange, with 12 outer waters", "methods_and_checks": ["Single points in def2-TZVPD and SMD water, with any CCSD(T) in a local approximation (DLPNO) and near its basis limit, on B3LYP-D4's structures and vibrations of the lowest forms that a learned potential proposed, at 25 °C. Any CCSD(T) has ωB97M-V's outer waters. All methods share their arrangements, which scatter by about 6 kJ/mol a solute, so small differences between members may be chance. We found too few measured constants of this sort to check it. As a rough guide, this is the check of our binding constants. Against 553 binding constants that were measured, or follow from measured constants, ωB97M-V's values with 12 outer waters were 2.5 powers of ten off on average (50% of their mean size), with a mean error of +1.8.", {"for": ["Ti"], "about": "The local approximation can err more for a metal's oxo ions than for other species. On seven such reactions it was within 0.04 eV of canonical CCSD(T) for four, and off by 1.0, 2.2 and 2.3 powers of ten for the rest, the last being for HMnO₄'s pKa with no outer waters, which it puts at −2.0 against the canonical −4.3 (about 50% off)."}], "members": [{"member": "Si", "note": "[SiO₂(OH)₂]²⁻ + C₂H₅NO₂ ⇌ [SiO(C₂H₃NO₂)(OH)₂]²⁻ + H₂O.", "ωB97M-V": -0.3, "PBE0-D3(BJ)": -1.1, "r²SCAN-D4": -1.4, "CCSD(T)": 1.5}, {"member": "Ti", "note": "[TiO(OH)₄]²⁻ + C₂H₅NO₂ ⇌ [TiO(C₂H₃NO₂)(OH)₂]²⁻ + 2 H₂O.", "ωB97M-V": 6.5, "PBE0-D3(BJ)": 7.4, "r²SCAN-D4": 7.3}, {"member": "Ge", "note": "[Ge(OH)₆]²⁻ + C₂H₅NO₂ ⇌ [Ge(C₂H₃NO₂)(OH)₄]²⁻ + 2 H₂O.", "ωB97M-V": 7.0, "PBE0-D3(BJ)": 7.4, "r²SCAN-D4": 6.3, "CCSD(T)": 10.3}, {"member": "Hf", "note": "[Hf(OH)₆]²⁻ + C₂H₅NO₂ ⇌ [Hf(C₂H₃NO₂)(OH)₄]²⁻ + 2 H₂O. Its record lists a doubt.", "ωB97M-V": 5.1, "PBE0-D3(BJ)": 5.8, "r²SCAN-D4": 5.6, "CCSD(T)": 8.0}]}, {"quantity": "log₁₀ K of exchange, with no outer waters", "methods_and_checks": ["Single points in def2-TZVPD and SMD water, with any CCSD(T) in a local approximation (DLPNO) and near its basis limit, on B3LYP-D4's structures and vibrations of the lowest forms that a learned potential proposed, at 25 °C. Each species' form was chosen by ωB97M-V, allowing for outer waters, and so needn't be its lowest without them, or in another method. We found too few measured constants of this sort to check it. As a rough guide, this is the check of our binding constants. Against 553 binding constants that were measured, or follow from measured constants, ωB97M-V's values with no outer waters were 9.3 powers of ten off on average (185% of their mean size), with a mean error of +9.3.", {"for": ["Ti"], "about": "The local approximation can err more for a metal's oxo ions than for other species. On seven such reactions it was within 0.04 eV of canonical CCSD(T) for four, and off by 1.0, 2.2 and 2.3 powers of ten for the rest, the last being for HMnO₄'s pKa with no outer waters, which it puts at −2.0 against the canonical −4.3 (about 50% off)."}], "members": [{"member": "Si", "note": "[SiO₂(OH)₂]²⁻ + C₂H₅NO₂ ⇌ [SiO(C₂H₃NO₂)(OH)₂]²⁻ + H₂O.", "ωB97M-V": 4.9, "PBE0-D3(BJ)": 4.2, "r²SCAN-D4": 5.0, "LC-ωPBE-D3(BJ)": 3.3, "CCSD(T)": 6.7}, {"member": "Ti", "note": "[TiO(OH)₄]²⁻ + C₂H₅NO₂ ⇌ [TiO(C₂H₃NO₂)(OH)₂]²⁻ + 2 H₂O.", "ωB97M-V": 9.0, "PBE0-D3(BJ)": 9.0, "r²SCAN-D4": 9.4, "LC-ωPBE-D3(BJ)": 8.5}, {"member": "Ge", "note": "[Ge(OH)₆]²⁻ + C₂H₅NO₂ ⇌ [Ge(C₂H₃NO₂)(OH)₄]²⁻ + 2 H₂O.", "ωB97M-V": 9.5, "PBE0-D3(BJ)": 8.9, "r²SCAN-D4": 9.0, "LC-ωPBE-D3(BJ)": 8.8, "CCSD(T)": 12.8}, {"member": "Hf", "note": "[Hf(OH)₆]²⁻ + C₂H₅NO₂ ⇌ [Hf(C₂H₃NO₂)(OH)₄]²⁻ + 2 H₂O. Its record lists a doubt.", "ωB97M-V": 6.6, "PBE0-D3(BJ)": 6.3, "r²SCAN-D4": 6.3, "LC-ωPBE-D3(BJ)": 5.6, "CCSD(T)": 9.4}]}, {"quantity": "the product's shortest bond from the centre to that ligand, in Å", "methods_and_checks": ["B3LYP-D4 in C-PCM water, with no outer waters. Each species' form was chosen by ωB97M-V, allowing for outer waters, and so needn't be its lowest without them, or in another method."], "members": [{"member": "Si", "note": "In [SiO(C₂H₃NO₂)(OH)₂]²⁻.", "B3LYP-D4": 1.688}, {"member": "Ti", "note": "In [TiO(C₂H₃NO₂)(OH)₂]²⁻.", "B3LYP-D4": 1.989}, {"member": "Ge", "note": "In [Ge(C₂H₃NO₂)(OH)₄]²⁻.", "B3LYP-D4": 1.942}, {"member": "Hf", "note": "In [Hf(C₂H₃NO₂)(OH)₄]²⁻.", "B3LYP-D4": 2.122}]}]}